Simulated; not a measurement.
{"formula": "DyMnGa", "space_group": "P-62m", "property": "orbital make-up of the electronic states", "method": {"name": "r²SCAN, with Löwdin's projections of the states", "program": "our DFT code", "known_error": "In our tests on 61 crystals, our DFT code and VASP agreed within 0.05 eV on a centre and 1 point on a share nine times in ten, but another choice of orbitals often changes a share by 10 to 60% of itself, and typically moves a centre by 0.1 eV, or by 0.3 for an early metal's d and 0.7 for a metal's p."}, "notes": ["Our DFT code projects the states on free atoms' orbitals, made orthogonal by Löwdin's method, and our own script averages over energy, so counts and shares are approximate.", "A shell's centre is the mean energy of the middle 80% of its filled states, over all its element's atoms, and its marks are the means around their 10% and 90% points. Its count includes its share of the bonds, so a formally empty shell has one too.", "Energies are from the Fermi level, and states are counted down to −12 eV, or −17 for Dy 5d, Ga 4s and Ga 4p. A shell may have gaps between its marks, so its centre is a mean and needn't be a level. Weight in a distant band can pull a mark far out, and the centre too.", "Densities of states are of both spins, and are converged to about 5%, except beside narrow peaks and in dips. Those at the Fermi level are averaged over about 0.1 eV, so beside a steep edge they take in its tail.", "The rest of the states lies in shells that aren't named, such as most elements' outer s, or in no orbital, as between the atoms. Most metals' empty p shells aren't projected on, so their neighbours' counts and shares take in part of that weight.", "The d shell of Dy is wide enough to take in part of the neighbours' states, so its weight in the filled states and at the Fermi level can be too high.", "The remaining notes are on the crystal's structure and ground state.", "Dy is calculated as trivalent, with its 4f electrons held in the core, so their moment and levels are left out. Its PAW file is pslibrary's, regenerated with an added f projector that was set by agreement with VASP.", "r²SCAN can give a metal moments that are too large, or that the real one lacks, and can choose the wrong order.", "r²SCAN's large moments on Mn made several metals' volumes over 5% too large in our tests."], "caution": "The crystal's structure or ground state is in some doubt; see the notes after the results.", "values": {"filled_shells": {"Dy 5d": {"electrons_per_atom": 2.2, "centre_eV": -1.97, "lower_mark_eV": -5.8, "upper_mark_eV": -0.4}, "Mn 3d": {"electrons_per_atom": 5.4, "centre_eV": -3.37, "lower_mark_eV": -4.1, "upper_mark_eV": -1.5}, "Ga 4s": {"electrons_per_atom": 1.2, "centre_eV": -6.48, "lower_mark_eV": -7.8, "upper_mark_eV": -3.1}, "Ga 4p": {"electrons_per_atom": 2.8, "centre_eV": -1.91, "lower_mark_eV": -4.4, "upper_mark_eV": -0.5}}, "states_at_the_fermi_level_per_eV_per_atom": 0.42, "mean_states_per_eV_per_atom_in_ranges_from_the_fermi_level": {"−1.5 to 0 eV": 0.75, "−0.3 to 0 eV": 0.45, "0 to 0.3 eV": 0.42, "0 to 1.5 eV": 0.78}, "shares_at_the_fermi_level_percent": {"Dy 5d": 37, "Mn 3d": 33, "Ga 4p": 19, "Ga 4s": 1, "the rest": 10}, "states_at_the_fermi_level_per_eV_per_atom_of_its_element": {"Dy 5d": 0.46, "Mn 3d": 0.42, "Ga 4s": 0.009, "Ga 4p": 0.24}}, "structure": {"cell": {"a": 7.037, "c": 4.272}, "sites": [["Dy", "3f", 0.4234, 0, 0], ["Mn", "3g", 0.7669, 0, 0.5], ["Ga", "1a", 0, 0, 0], ["Ga", "2d", "1/3", "2/3", 0.5]], "relaxed_in": "r²SCAN", "starting_structure": "a calculated one from the Materials Project"}, "ground_state": {"method": "r²SCAN", "program": "our DFT code", "energy_above_hull_meV_per_atom": 0, "magnetic_order_without_4f_moments": "antiferromagnetic", "kind_of_order_is_decided_in_this_method": false}, "notes_on_the_results": {"notes": ["Within 1.5 eV of the Fermi level the density of states, per eV and atom and averaged over about 0.1 eV, is highest (1.17) at +0.90 eV. Within 1.5 eV of the Fermi level it is lowest (0.42) at +0.05 eV.", "The remaining notes are on the crystal's structure and ground state.", "The magnetic order is undecided, since the lowest states are too close to rank with confidence.", "A non-collinear magnetic order, of which none was calculated, is likely to be lower.", "In its magnetic order, a distortion shifts atoms by up to 0.03 Å, which is averaged out in the structure that is given."]}, "run_times": {"this_property": ["Our DFT code, r²SCAN single point with density of states (18 atoms, 120 k-points, 900-point k-mesh for the density of states, spin-polarised): 8.1 min on 16 vCPUs (AMD EPYC)."]}}